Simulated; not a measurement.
{"formula": "InTaO4", "space_group": "P2/c", "property": "the gap in a hybrid whose exact exchange follows the crystal's screening at every distance", "method": {"name": "a range-separated dielectric-dependent hybrid, starting from the crystal as relaxed in r²SCAN", "program": "dft", "run_in": "DD-RSH-CAM with spin–orbit coupling", "in_general": "DD-RSH-CAM (Chen et al., 2018, Phys. Rev. Materials 2, 073803) has full exact exchange at short range, and at long range a share 1/ε∞, by r²SCAN. Elements beyond Ni bring spin–orbit coupling, except beside some lanthanides. Zero-point motion is omitted. On 37 semiconductors without O or Cu, at measured cells, its mean error was 0.16 eV, and plain HSE06's 0.22. Many oxides' gaps are 0.5 to 1 eV too wide. The DFT code gives the permittivity, the screening and the levels. Our own scripts fit the range, and find the band edges, taking levels between the k-mesh's points from a like hybrid of shorter range.", "caveats": ["Where a band edge is made of d levels whose shell isn't full, DD-RSH-CAM's gap can be far too wide: by 1 to 3 eV in the monoxides from MnO to NiO (Liu et al., 2020, J. Phys.: Condens. Matter 32, 015502). In our tests it is 0.7 eV too wide in TiO₂, whose shell is empty, and in LiCoO₂, whose cobalt has no moment, it is 6.5 eV where HSE06 gives 4.2."]}, "notes": ["The DFT code calculated the crystal as relaxed in r²SCAN, with no atom moved, and made its orbitals self-consistent in the dielectric-dependent hybrid DD-RSH-CAM. Here its share of exact exchange falls from 100% at short range to 22.2% at long range, and the rest is PBE's. The share is half way down when two electrons are 0.33 Å apart.", "Where a band edge is made of d levels whose shell isn't full, DD-RSH-CAM's gap can be far too wide: by 1 to 3 eV in the monoxides from MnO to NiO (Liu et al., 2020, J. Phys.: Condens. Matter 32, 015502). In our tests it is 0.7 eV too wide in TiO₂, whose shell is empty, and in LiCoO₂, whose cobalt has no moment, it is 6.5 eV where HSE06 gives 4.2."], "values": {"band_gap_by_DD-RSH-CAM_in_eV": 6.49, "excess_of_the_least_direct_gap_over_the_band_gap_by_DD-RSH-CAM_in_eV": 0.17, "electronic_permittivity_by_r²SCAN": 4.5, "inverse_range_of_the_screening_in_Å⁻¹": 1.43}, "structure": {"cell": {"a": 4.843, "b": 5.799, "c": 5.168, "beta": 91.31}, "sites": [["In", "2e", 0, 0.1772, 0.25], ["Ta", "2f", 0.5, 0.6733, 0.25], ["O", "4g", 0.2404, 0.1202, 0.5994], ["O", "4g", 0.2856, 0.3969, 0.0633]], "relaxed_in": "r²SCAN", "starting_structure": "a measured one from the Crystallography Open Database"}, "notes_on_the_results": {"notes": ["The share at long range is the inverse of the electronic permittivity, which by perturbation theory in r²SCAN is 4.50, the mean of the principal values 4.35, 4.45 and 4.69.", "The inverse range, μ = 1.43 Å⁻¹, is fitted to the screening, as calculated at 602 wavevectors in the random-phase approximation on r²SCAN's bands.", "Band gap in DD-RSH-CAM, with spin–orbit coupling: 6.49 eV, indirect, from a point near k = (0.33, 0, −0.26) to a point near k = (0.13, 0, 0.45). The least direct gap is 6.66 eV, at a point near k = (0.09, 0, 0.4). Without the coupling the band gap is 6.50 eV. Here k is in the reciprocal axes of the conventional cell."]}, "run_times": {"this_calculation": ["r²SCAN DFPT permittivity and Born charges with their ground state (12 atoms, 72 k-points, 288-point k-mesh for the field's response in a reduced basis, 8×8×8 k-mesh for the sum of the electric susceptibility): 87 s on 16 vCPUs (Intel Xeon).", "RPA@r²SCAN dielectric matrix at one q-point with its ground state (12 atoms, 4 k-points, 1,302 empty bands, 150 eV screening cutoff): 23 s on 16 vCPUs (AMD EPYC).", "DD-RSH-CAM single point (12 atoms, 36 k-points): 49 s on 16 vCPUs (AMD EPYC).", "DD-RSH-CAM's screened stand-in single point with band energies (12 atoms, 36 k-points, bands at 13 k-points): 43 s on 16 vCPUs (AMD EPYC).", "r²SCAN+SOC single point with band energies (12 atoms, 48 k-points, with a search for the band edges over many further k-points): 2.0 min on 16 vCPUs (AMD EPYC).", "DD-RSH-CAM+SOC single point (12 atoms, 36 k-points): 89 s on 16 vCPUs (AMD EPYC).", "DD-RSH-CAM's screened stand-in+SOC single point with band energies (12 atoms, 36 k-points, bands at 4 k-points): 4.7 min on 16 vCPUs (Intel Xeon).", "Together these used 3.1 vCPU-hours."]}}